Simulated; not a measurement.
{"formula": "SrCoO3", "space_group": "P6_3/mmc", "property": "electric field gradients and quadrupole couplings", "method": {"name": "r²SCAN+U (U = 2.3 eV on Co)", "program": "dft", "known_error": "In our tests on 74 crystals, none a known magnet or with a U, 83 quadrupole couplings lay typically 10% from the measured ones, but small ones can be far off, and in four salts with nearly degenerate d orbitals Fe's Mössbauer splittings were mostly 1.6 to 3 times too large."}, "notes": ["The gradients are for atoms at rest. Vzz is the tensor's principal value of largest size. A coupling is the size of eQVzz/h, for the isotope's tabulated quadrupole moment Q (Stone, IAEA, INDC(NDS)-0833, 2021).", "The remaining notes are on the crystal's structure and ground state.", "In our tests on oxides, the gap in r²SCAN with a U missed measured ones by 0.5 eV on average, and was about as often too wide as too narrow.", "r²SCAN+U can choose the wrong magnetic order, or give one to a crystal that really has none."], "caution": "Some of these results are doubtful; see the notes after them.", "structure": {"cell": {"a": 5.402, "c": 4.71}, "sites": [["Sr", "2c", "1/3", "2/3", 0.25], ["Co", "2a", 0, 0, 0], ["O", "6h", 0.8451, 0.6902, 0.25]], "relaxed_in": "r²SCAN+U (U = 2.3 eV on Co)", "starting_structure": "a guess, made by putting other elements into another crystal's structure, and relaxing or resizing it with learned potentials"}, "values": {"sites": {"Sr": {"Vzz_1e21_V_per_m2": 6.81, "asymmetry": 0.16, "isotope": "87Sr", "quadrupole_coupling_size_MHz": 50.2, "highest_NQR_line_MHz": 8.35}, "Co": {"Vzz_1e21_V_per_m2": -13.0, "asymmetry": 0.83, "Vzz_axis": "at right angles to c", "isotope": "59Co", "quadrupole_coupling_size_MHz": 132, "highest_NQR_line_MHz": 26.2}, "O": {"Vzz_1e21_V_per_m2": -12.3, "asymmetry": 0.21, "isotope": "17O", "quadrupole_coupling_size_MHz": 7.59, "highest_NQR_line_MHz": 2.26}}}, "ground_state": {"method": "r²SCAN+U", "program": "dft", "energy_above_hull_meV_per_atom": 18, "magnetic_order": "ferromagnetic", "kind_of_order_is_decided_in_this_method": false}, "notes_on_the_results": {"notes": ["By Löwdin's projections, Co's d orbitals hold 7.13 electrons, and dxy + dx²−y² − (dxz + dyz)/2 − dz² is −0.43, with z along the axis of Vzz. These counts move charge from anions to cations, so they compare only between sites with like neighbours, and to about 0.03 electron. A positive imbalance makes Vzz more positive, but uneven p orbitals, which aren't counted, often outweigh it.", "The gradients are those of the magnetic state, whose order, uneven filling of the orbitals or slight distortion can give a site a gradient or an asymmetry that the structure's symmetry forbids. Where it makes a site's atoms differ, the largest is given. Vzz runs from −12.3 to −9.4 at O. An NQR line leaves out the hyperfine field of that order, which would split it.", "Where the asymmetry is near 1, Vzz's sign and axis say little.", "The remaining notes are on the crystal's structure and ground state.", "Another structure of this formula, one built by analogy with a form of BaSr₃Co₄O₁₂, in space group Pnma, lies 15 meV per atom below the crystal.", "The magnetic order is undecided, since the lowest states are too close to rank with confidence.", "The gap depends on the order: in r²SCAN+U and on the same k-points, another state, with opposed spins and no net moment, has a gap that is 0.09 eV wider.", "The electrons with a U may settle in several states, and this is the lowest that a search found in this cell."]}, "run_times": {"this_property": ["r²SCAN+U single point with electric field gradients (10 atoms, 384 k-points, spin-polarised): 64 s on 4 vCPUs (Intel Xeon).", "r²SCAN+U single point (10 atoms, 384 k-points, spin-polarised): 69 s on 4 vCPUs (AMD EPYC).", "Together these used 8.9 vCPU-minutes."]}}